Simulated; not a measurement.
{"formula": "Th(TeO3)2", "space_group": "P2_1/c", "property": "electronic permittivity and Born charges", "method": {"name": "HSE06 perturbation theory, with the ions held, on the structure from r²SCAN", "program": "dft", "known_error": "In our tests of HSE06 on 19 crystals without moments, the electronic permittivity was typically 2% from the measured one, and at worst 35% too low."}, "notes": ["The indices and the reflectance, at normal incidence, hold well below the gap and above the vibrations, and the polarisability is by Clausius and Mossotti's relation. A single permittivity is a mean over directions, and the single index and the reflectance follow from the mean electronic permittivity. The principal indices are listed lowest first, and the birefringence is their spread.", "Tensors have x along a and y in the plane of a and b, and a Born tensor is that of the atom at its site's listed position, with a row for each direction of the field. An element's sites are numbered in the structure's order.", "The structure's stability wasn't tested in HSE06.", "The values leave out spin–orbit coupling.", "The remaining notes are on the crystal's structure and ground state.", "The gap in r²SCAN is typically 20 to 30% too narrow, by our tests."], "caution": "Some of these results are doubtful; see the notes after them.", "structure": {"cell": {"a": 7.228, "b": 11.294, "c": 8.701, "beta": 124.44}, "sites": [["Th", "4e", 0.2497, 0.0928, 0.0086], ["Te", "4e", 0.2231, 0.074, 0.4576], ["Te", "4e", 0.3014, 0.7222, 0.5654], ["O", "4e", 0.0306, 0.0194, 0.707], ["O", "4e", 0.0716, 0.2192, 0.3967], ["O", "4e", 0.1147, 0.5979, 0.5473], ["O", "4e", 0.3468, 0.0984, 0.3182], ["O", "4e", 0.4625, 0.7478, 0.3205], ["O", "4e", 0.4926, 0.5994, 0.5838]], "relaxed_in": "r²SCAN", "starting_structure": "a calculated one from the Materials Project"}, "values": {"electronic_permittivity": 3.88, "refractive_index": 1.97, "principal_refractive_indices": [1.922, 1.99, 1.999], "birefringence": 0.077, "reflectance_below_the_gap": 0.107, "electronic_polarisability_Å3_per_formula_unit": 17.1, "electronic_permittivity_tensor": [[4.0, 0, 0], [0, 3.96, 0], [0, 0, 3.7]], "born_charges_e": [{"site": "Th", "mean": 5.91, "tensor": [[5.86, 0.21, -0.28], [0.18, 6.19, 0.54], [0.09, 0.32, 5.69]]}, {"site": "Te1", "mean": 3.54, "tensor": [[3.82, 0.07, 0.02], [0.27, 3.74, 0.35], [0.11, 0.7, 3.05]]}, {"site": "Te2", "mean": 3.67, "tensor": [[4.01, 0.42, 0.17], [0.17, 3.44, 0.59], [-0.14, 0.76, 3.56]]}, {"site": "O1", "mean": -2.22, "tensor": [[-1.65, -0.54, -0.72], [-0.8, -1.99, -1.55], [-0.39, -0.77, -3.02]]}, {"site": "O2", "mean": -2.09, "tensor": [[-1.65, 0.68, -0.3], [0.32, -3.33, 0.02], [-0.2, -0.54, -1.28]]}, {"site": "O3", "mean": -2.25, "tensor": [[-3.06, -0.85, -0.22], [-0.3, -2.67, -0.13], [-0.45, -0.59, -1.02]]}, {"site": "O4", "mean": -2.2, "tensor": [[-2.72, -0.33, 1.3], [-0.13, -1.31, 0.02], [0.72, 0.13, -2.56]]}, {"site": "O5", "mean": -2.15, "tensor": [[-1.48, 0.25, -0.16], [0.2, -1.83, 1.02], [-0.23, 0.28, -3.14]]}, {"site": "O6", "mean": -2.22, "tensor": [[-3.13, 0.57, 0.2], [0.35, -2.24, 0.02], [0.49, -0.34, -1.29]]}]}, "ground_state": {"method": "r²SCAN", "program": "dft", "energy_above_hull_meV_per_atom": 0, "magnetic_order": "none"}, "notes_on_the_results": {"notes": ["Those differ slightly, which adds to the error of any difference between the runs, and can by itself fail a check.", "The field's k-mesh was a little too coarse. So HSE06's response is corrected by two thirds of the change that r²SCAN shows from that mesh to a converged one, since HSE06's electronic permittivity changed by about that share in our tests. Uncorrected, the mean electronic permittivity is 3.83."]}, "run_times": {"this_property": ["HSE06 single point (36 atoms, 4 k-points): 34 s on 16 vCPUs (Intel Xeon).", "HSE06 DFPT permittivity and Born charges with their ground state (36 atoms, 4 k-points): 34 min on 16 vCPUs (Intel Xeon).", "r²SCAN DFPT permittivity and Born charges with their ground state (36 atoms, 4 k-points): 3.6 min on 16 vCPUs (Intel Xeon).", "r²SCAN DFPT permittivity and Born charges with their ground state (36 atoms, 20 k-points, further k-points of its own for the field's response): 1.8 min on 16 vCPUs (Intel Xeon).", "Together these used 11 vCPU-hours."]}}